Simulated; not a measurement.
{"molecule": "Fe(CO)2(NO)", "what": "How dicarbonyl(nitrosyl)iron ionises, takes up an electron and breaks into ions, in the gas", "formula": "C2FeNO3", "ligands": {"CO": "carbonyl", "NO": "nitrosyl"}, "about": "Each species is calculated as one molecule in vacuum, in its lowest form found. Molecules are chosen to fill series, and some have never been made.", "series": ["The ions of M(CO)2(NO), in the gas", "The ions of Fe(CO)2L (L neutral), in the gas", "The ions of Fe(CO)ₙ(NO), in the gas", "The ions of Fe(CO)2(NO)ₙ, in the gas", "Ions by the loss of CO from M(CO)2(NO), in the gas", "Ions by the loss of CO from Fe(CO)2L (L neutral), in the gas", "Ions by the loss of CO from Fe(CO)2(NO)ₙ, in the gas", "Ions by the loss of NO from M(CO)2(NO), in the gas", "Ions by the loss of L from Fe(CO)2L (L neutral), in the gas", "Ions by the loss of NO from Fe(CO)ₙ(NO), in the gas"], "method": {"program": "PySCF 2.15.1, with density fitting. Our own code converges most of its orbitals, by direct minimisation, moves the atoms, and does some of its sums in a faster order.", "structures": "Relaxed in ωB97X-D3(BJ) and def2-TZVP (def2-SVP on C and H past 12 atoms), with core potentials beyond Kr, and with diffuse s and p functions for an anion. Differences of its forces gave the harmonic vibrations. Hirshfeld's charges and spins rest on spherical, spin-restricted Hartree–Fock atoms in their ground configurations, with fractional fillings.", "search": "A neutral's shapes, conformers and spins were searched with the learned potential OrbMol-v2, and then with DFT. Each ion was relaxed in its likely spins, first in def2-SVP, from the neutral's structure, from forms that the potential proposed and, with up to 8 atoms, from stretched and bent ones. It's the lowest form that any start reached, even if its bonds changed. Other isomers weren't searched for, and may lie lower.", "energies": "Differences of single points on those structures, with all electrons and scalar relativity (X2C), in x2c-TZVPPall with diffuse s, p and d functions (on H, x2c-TZVPall with a diffuse s). Each electronic state is the lowest found in ωB97X-D3(BJ), and the other methods start from it. Open shells are unrestricted, and so is a singlet where that was found to lower it. The main method is ωB97M-V, whose VV10 term is added after convergence, and B2GP-PLYP is a double hybrid. Each species has the spin that is lowest in ωB97M-V, unless all three other functionals put another lower. PBE0, and r²SCAN more so, tend to spread a hole or an extra electron too widely, which makes such ions too stable. An anion counts only if it holds its electron, in ωB97M-V and at its own structure, since the energy of one that doesn't depends on the basis.", "CCSD(T)": "On BHandHLYP's determinant of the same state, in x2c-QZVPPall with diffuse s to f functions (on H, x2c-TZVPPall with diffuse s and p). The empty orbitals are cut to the natural ones with fillings over about 10⁻⁴, and MP2 adds the rest. The valence is correlated, with the outer core of groups 1 to 12 and the filled d shell of groups 13 and 14. It isn't extrapolated to a complete basis.", "shared_terms": "Every method's value includes the same spin–orbit shift, from two-component X2C with Boettger's screening, in a split-valence basis, with 30% exact and 70% non-collinear Slater exchange, whose spin part is scaled where a transition metal's spin would otherwise change. In tests that scaling itself lowered a state by up to 0.14 eV (2% of an ionisation energy), and which states had it isn't recorded. The shift can also miss much of a degenerate level's lowering, which matters most in small radicals of heavy metals. Adiabatic values and thresholds are for 0 K, with the same unscaled zero-point energies. Vertical ones have none. An affinity is positive where the anion lies below the neutral.", "neutrals_whose_search_was_refined_in_PBE0-D3(BJ)_in_dft": ["CO", "Fe(CO)2", "NO"]}, "checks_against_measurements": ["On 24 measured vertical ionisation energies of transition metals' compounds (d⁰ and d¹⁰ halides and oxides, metallocenes and two carbonyls), ωB97M-V is off by a mean of 0.22 eV (2.3%), which passes the limit of 5% that was set beforehand, as do its trends. It had no case like this one, so this counts as unchecked.", "On 23 measured adiabatic ionisation energies of transition metals' compounds (small oxides, carbonyls, Cp compounds and three monofluorides), ωB97M-V is off by a mean of 0.22 eV (2.9%), which passes the limit of 5% that was set beforehand, as do its trends. It had no case like this one, so this counts as unchecked.", "On 36 measured adiabatic electron affinities of transition metals' compounds (mostly oxides and carbonyls, with only two halides), ωB97M-V is off by a mean of 0.20 eV (9.8%), which passes the limit of 12% that was set beforehand, as do its trends. It had no case like this one, so this counts as unchecked.", "On 14 measured vertical detachment energies (two thirds of them of metal halides' closed-shell anions), ωB97M-V is off by a mean of 0.13 eV (2.7%), but that is too few to judge. It gave no value for 1 more. Its mean signed error is -2.0%, and its largest is 0.22 eV. Its differences between related molecules are 17% off, and 5 of the 5 that are clearly not zero have the right sign. The other methods' mean errors are PBE0-D3(BJ) 11.1% on 14, r²SCAN-D4 15.0% on 14, B2GP-PLYP-D3(BJ) 5.4% on 14, CCSD(T) 1.2% on 14.", "On 16 measured thresholds of dissociative ionisation (of halomethanes, three hydrides and three carbonyls), ωB97M-V is off by a mean of 0.25 eV (2.1%), which passes the limit of 3% that was set beforehand, as do its trends. It had no case like this one, so this counts as unchecked.", "Vertical affinities and the other thresholds have no check of their own."], "check_of_the_search": "120 of these molecules, of up to 25 atoms, were drawn at random and calculated again from other starts, with twice the search. Of 63 main-group ones, 59 kept their ionisation energies and adiabatic affinity within 0.05 eV (about 0.5% of an ionisation energy), and in 1 a value changed by over 0.2 eV or only one search found the ion. Of 57 with a transition metal, 54 kept their ionisation energies and adiabatic affinity within 0.05 eV (about 0.5% of an ionisation energy), and in none a value changed by over 0.2 eV or only one search found the ion.", "check_in_a_second_code": "Psi4 1.11 repeated ωB97M-V's single points for 56 small molecules drawn at random, from its own first guess and with no search for the electronic state. Of 99 adiabatic ionisation energies and affinities, 88 agree within 0.02 eV (about 0.2% of an ionisation energy, or 1% of an affinity), and 9 differ by over 0.1 eV. In 8 of those Psi4's total energies are the higher, as they would be if it stopped in a higher state. The median difference is 0.3 meV. ", "doubts": ["Some of these results are doubtful; see the notes after them."], "ionisation": {"vertical_ionisation_energy": {"eV": {"ωB97M-V": 7.64, "PBE0-D3(BJ)": 7.79, "r²SCAN-D4": 8.0, "B2GP-PLYP-D3(BJ)": 7.72, "CCSD(T)": 7.63}, "agreement": "They agree on its sign, and span 0.37 eV (5% of ωB97M-V's).", "of_which_eV": {"spin–orbit": 0.0}}, "adiabatic_ionisation_energy": {"eV": {"ωB97M-V": 7.09, "PBE0-D3(BJ)": 7.28, "r²SCAN-D4": 7.69, "B2GP-PLYP-D3(BJ)": 7.19, "CCSD(T)": 7.2}, "agreement": "They agree on its sign, and span 0.60 eV (8% of ωB97M-V's).", "of_which_eV": {"zero-point": -0.01, "spin–orbit": 0.0}}, "the_ion's_relaxation_from_the_neutral's_structure_in_ωB97M-V_eV": -0.54, "the_orbital_that_is_emptied_in_ωB97M-V": {"percent_on": {"Fe 3d": 59, "C 2p": 20, "O 2p": 13}, "rms_radius_Å": 1.6, "without_that_electron_it_is_a": "triplet"}}, "attachment": {"vertical_electron_affinity": {"eV": {"ωB97M-V": 1.3, "PBE0-D3(BJ)": 1.47, "r²SCAN-D4": 1.6, "B2GP-PLYP-D3(BJ)": 1.43, "CCSD(T)": 1.39}, "agreement": "They agree on its sign, and span 0.30 eV (23% of ωB97M-V's).", "of_which_eV": {"spin–orbit": 0.0}}, "adiabatic_electron_affinity": {"eV": {"ωB97M-V": 1.66, "PBE0-D3(BJ)": 1.83, "r²SCAN-D4": 2.02, "B2GP-PLYP-D3(BJ)": 1.9, "CCSD(T)": 1.84}, "agreement": "They agree on its sign, and span 0.36 eV (22% of ωB97M-V's).", "of_which_eV": {"zero-point": 0.01, "spin–orbit": 0.0}}, "anion's_vertical_detachment_energy": {"eV": {"ωB97M-V": 2.05, "PBE0-D3(BJ)": 2.15, "r²SCAN-D4": 2.15, "B2GP-PLYP-D3(BJ)": 2.23, "CCSD(T)": 2.1}, "agreement": "They agree on its sign, and span 0.18 eV (9% of ωB97M-V's).", "of_which_eV": {"spin–orbit": 0.0}}, "the_ion's_relaxation_from_the_neutral's_structure_in_ωB97M-V_eV": -0.34, "the_extra_electron's_orbital_in_the_relaxed_anion_in_ωB97M-V": {"percent_on": {"C 2p": 38, "Fe 3d": 24, "O 2p": 22, "N 2p": 9, "beyond the free atoms' filled and partly filled shells": 6}, "rms_radius_Å": 2.0, "note": "One of the two states is a broken-symmetry singlet, which can make this orbital too local.", "without_that_electron_it_is_a": "doublet"}}, "breaking": {"a_threshold_is": "The least energy that an electron has to bring, for two parts at rest in their lowest forms. An ion can appear later than that, since no barrier or rate of breaking is calculated, and attachment happens only at the molecule's resonances, which aren't calculated either. A negative threshold means that the step gives out energy. To break a bond into neutrals or an ion pair, an electron usually has to excite the molecule first, which can take several eV more than the energy given. Only the breaks that are listed were calculated, and another, such as one within a ligand or the loss of H2 or HX, may need less.", "breaks": [{"parts": [{"species": "Fe(CO)(NO)", "name": "carbonyl(nitrosyl)iron", "spins": {"Fe(CO)(NO)": "doublet", "Fe(CO)(NO)⁺": "triplet", "Fe(CO)(NO)⁻": "singlet"}, "in_ωB97M-V_eV": {"adiabatic ionisation energy": 7.12, "adiabatic electron affinity": 1.23}}, {"species": "CO", "name": "carbon monoxide", "spins": {"CO": "singlet", "CO⁺": "doublet"}, "in_ωB97M-V_eV": {"adiabatic ionisation energy": 14.21}, "notes": ["No form of CO⁻ was found that holds its electron and lies less than 1 eV above CO, in ωB97X-D3(BJ) and without zero-point energy."]}], "thresholds": [{"bond dissociation energy at 0 K": "Fe(CO)2(NO) → Fe(CO)(NO) + CO", "eV": {"ωB97M-V": 1.1, "PBE0-D3(BJ)": 1.35, "r²SCAN-D4": 1.74, "B2GP-PLYP-D3(BJ)": 1.41, "CCSD(T)": 1.37}, "agreement": "They agree on its sign, and span 0.64 eV (58% of ωB97M-V's).", "of_which_eV": {"zero-point": -0.08, "spin–orbit": 0.0}}, {"dissociative ionisation": "e⁻ + Fe(CO)2(NO) → Fe(CO)(NO)⁺ + CO + 2 e⁻", "eV": {"ωB97M-V": 8.21, "PBE0-D3(BJ)": 8.62, "r²SCAN-D4": 9.31, "B2GP-PLYP-D3(BJ)": 8.5, "CCSD(T)": 8.57}, "agreement": "They agree on its sign, and span 1.10 eV (13% of ωB97M-V's).", "of_which_eV": {"zero-point": -0.1, "spin–orbit": 0.0}, "dissociation_energy_of_Fe(CO)2(NO)⁺_into_these_in_ωB97M-V_eV": 1.12}, {"dissociative ionisation": "e⁻ + Fe(CO)2(NO) → Fe(CO)(NO) + CO⁺ + 2 e⁻", "eV": {"ωB97M-V": 15.31, "PBE0-D3(BJ)": 15.32, "r²SCAN-D4": 15.58, "B2GP-PLYP-D3(BJ)": 15.44, "CCSD(T)": 15.37}, "agreement": "They agree on its sign, and span 0.27 eV (2% of ωB97M-V's).", "of_which_eV": {"zero-point": -0.08, "spin–orbit": 0.0}, "dissociation_energy_of_Fe(CO)2(NO)⁺_into_these_in_ωB97M-V_eV": 8.22}, {"dissociative attachment": "e⁻ + Fe(CO)2(NO) → Fe(CO)(NO)⁻ + CO", "eV": {"ωB97M-V": -0.13, "PBE0-D3(BJ)": 0.12, "r²SCAN-D4": 0.69, "B2GP-PLYP-D3(BJ)": -0.14, "CCSD(T)": 0.05}, "agreement": "They disagree on its sign, and span 0.83 eV (638% of ωB97M-V's).", "of_which_eV": {"zero-point": -0.1, "spin–orbit": 0.0}, "dissociation_energy_of_Fe(CO)2(NO)⁻_into_these_in_ωB97M-V_eV": 1.53}, {"ion pair": "e⁻ + Fe(CO)2(NO) → Fe(CO)(NO)⁻ + CO⁺ + e⁻", "eV": {"ωB97M-V": 14.08, "PBE0-D3(BJ)": 14.1, "r²SCAN-D4": 14.53, "B2GP-PLYP-D3(BJ)": 13.88, "CCSD(T)": 14.05}, "agreement": "They agree on its sign, and span 0.65 eV (5% of ωB97M-V's).", "of_which_eV": {"zero-point": -0.1, "spin–orbit": 0.0}}]}, {"parts": [{"species": "Fe(CO)2", "name": "dicarbonyliron", "spins": {"Fe(CO)2": "triplet", "Fe(CO)2⁺": "quartet", "Fe(CO)2⁻": "doublet"}, "in_ωB97M-V_eV": {"adiabatic ionisation energy": 6.28, "adiabatic electron affinity": 0.87}}, {"species": "NO", "name": "nitric oxide", "spins": {"NO": "doublet", "NO⁺": "singlet", "NO⁻": "triplet"}, "in_ωB97M-V_eV": {"adiabatic ionisation energy": 9.35, "adiabatic electron affinity": 0.11}}], "thresholds": [{"bond dissociation energy at 0 K": "Fe(CO)2(NO) → Fe(CO)2 + NO", "eV": {"ωB97M-V": 1.93, "PBE0-D3(BJ)": 2.22, "r²SCAN-D4": 3.0, "B2GP-PLYP-D3(BJ)": 1.02, "CCSD(T)": 2.03}, "agreement": "They agree on its sign, and span 1.98 eV (103% of ωB97M-V's).", "of_which_eV": {"zero-point": -0.07, "spin–orbit": 0.0}}, {"dissociative ionisation": "e⁻ + Fe(CO)2(NO) → Fe(CO)2⁺ + NO + 2 e⁻", "eV": {"ωB97M-V": 8.21, "PBE0-D3(BJ)": 8.63, "r²SCAN-D4": 9.64, "B2GP-PLYP-D3(BJ)": 7.85, "CCSD(T)": 8.68}, "agreement": "They agree on its sign, and span 1.79 eV (22% of ωB97M-V's).", "of_which_eV": {"zero-point": -0.07, "spin–orbit": -0.01}, "dissociation_energy_of_Fe(CO)2(NO)⁺_into_these_in_ωB97M-V_eV": 1.13}, {"dissociative ionisation": "e⁻ + Fe(CO)2(NO) → Fe(CO)2 + NO⁺ + 2 e⁻", "eV": {"ωB97M-V": 11.28, "PBE0-D3(BJ)": 11.79, "r²SCAN-D4": 12.59, "B2GP-PLYP-D3(BJ)": 10.36, "CCSD(T)": 11.24}, "agreement": "They agree on its sign, and span 2.23 eV (20% of ωB97M-V's).", "of_which_eV": {"zero-point": -0.04, "spin–orbit": 0.0}, "dissociation_energy_of_Fe(CO)2(NO)⁺_into_these_in_ωB97M-V_eV": 4.19}, {"dissociative attachment": "e⁻ + Fe(CO)2(NO) → Fe(CO)2⁻ + NO", "eV": {"ωB97M-V": 1.06, "PBE0-D3(BJ)": 1.2, "r²SCAN-D4": 1.77, "B2GP-PLYP-D3(BJ)": 0.87, "CCSD(T)": 1.19}, "agreement": "They agree on its sign, and span 0.90 eV (85% of ωB97M-V's).", "of_which_eV": {"zero-point": -0.09, "spin–orbit": 0.0}, "dissociation_energy_of_Fe(CO)2(NO)⁻_into_these_in_ωB97M-V_eV": 2.72}, {"dissociative attachment": "e⁻ + Fe(CO)2(NO) → Fe(CO)2 + NO⁻", "eV": {"ωB97M-V": 1.83, "PBE0-D3(BJ)": 2.02, "r²SCAN-D4": 2.7, "B2GP-PLYP-D3(BJ)": 0.96, "CCSD(T)": 2.03}, "agreement": "They agree on its sign, and span 1.74 eV (95% of ωB97M-V's).", "of_which_eV": {"zero-point": -0.11, "spin–orbit": 0.0}, "dissociation_energy_of_Fe(CO)2(NO)⁻_into_these_in_ωB97M-V_eV": 3.48}, {"ion pair": "e⁻ + Fe(CO)2(NO) → Fe(CO)2⁺ + NO⁻ + e⁻", "eV": {"ωB97M-V": 8.11, "PBE0-D3(BJ)": 8.43, "r²SCAN-D4": 9.34, "B2GP-PLYP-D3(BJ)": 7.79, "CCSD(T)": 8.67}, "agreement": "They agree on its sign, and span 1.55 eV (19% of ωB97M-V's).", "of_which_eV": {"zero-point": -0.1, "spin–orbit": 0.0}}]}], "notes": ["In ωB97M-V the lowest dissociative ionisation here is e⁻ + Fe(CO)2(NO) → Fe(CO)(NO)⁺ + CO + 2 e⁻, at 8.21 eV. Another is lower in B2GP-PLYP-D3(BJ).", "In ωB97M-V the lowest dissociative attachment here is e⁻ + Fe(CO)2(NO) → Fe(CO)(NO)⁻ + CO, at -0.13 eV. It's the lowest in the other methods too."]}, "structures": [{"species": "Fe(CO)2(NO)", "spin": "doublet", "⟨S²⟩_in_ωB97M-V": 1.94, "starts_relaxed": {"by the learned potential": 16, "by DFT": 6}, "in_ωB97X-D3(BJ)": {"parts": [{"part": "Fe", "count": 1, "Hirshfeld_charge_e": 0.17, "Hirshfeld_spin": 2.3}, {"part": "CO", "count": 2, "distances_Å": {"Fe–C": 1.897}, "Hirshfeld_charge_e": 0.01, "Hirshfeld_spin": -0.04}, {"part": "NO", "count": 1, "distances_Å": {"Fe–N": 1.722}, "Hirshfeld_charge_e": -0.2, "Hirshfeld_spin": -1.22}], "angles_degrees": {"C–Fe–C": [114], "C–Fe–N": [123]}, "zero_point_energy_eV": 0.614, "harmonic_wavenumbers_cm⁻¹": "57 65 69 258 285 311 352 398 452 462 512 534 1852 2115 2188", "atoms_Å": "Fe 0.000 0.000 0.000; C 1.571 -0.770 0.734; O 2.514 -1.177 1.215; C -0.766 -1.026 -1.400; O -1.273 -1.590 -2.243; N -0.666 1.490 0.551; O -1.119 2.507 0.927"}}, {"species": "Fe(CO)2(NO)⁺", "spin": "triplet", "⟨S²⟩_in_ωB97M-V": 2.94, "spins_relaxed": ["singlet", "triplet"], "starts_relaxed": {"by the learned potential": 36, "by DFT": 11}, "in_ωB97X-D3(BJ)": {"parts": [{"part": "Fe", "count": 1, "Hirshfeld_charge_e": 0.43, "Hirshfeld_spin": 2.91}, {"part": "CO", "count": 2, "distances_Å": {"Fe–C": 2.036}, "Hirshfeld_charge_e": 0.24, "Hirshfeld_spin": 0.03}, {"part": "NO", "count": 1, "distances_Å": {"Fe–N": 1.748}, "Hirshfeld_charge_e": 0.1, "Hirshfeld_spin": -0.98}], "angles_degrees": {"C–Fe–C": [148], "C–Fe–N": [106]}, "zero_point_energy_eV": 0.601, "harmonic_wavenumbers_cm⁻¹": "58 67 72 212 260 268 277 322 335 367 397 485 1951 2303 2322", "atoms_Å": "Fe 0.000 0.000 0.000; C 1.762 -0.334 0.964; O 2.700 -0.477 1.553; C -1.143 -0.272 -1.661; O -1.828 -0.380 -2.536; N -0.978 0.949 1.094; O -1.619 1.568 1.808"}}, {"species": "Fe(CO)2(NO)⁻", "spin": "singlet", "⟨S²⟩_in_ωB97M-V": 1.87, "spins_relaxed": ["singlet", "triplet"], "electronic_energies_of_other_low_spins_over_this_one_eV": {"triplet": {"ωB97M-V": 0.39, "PBE0-D3(BJ)": 0.2, "r²SCAN-D4": -0.06, "B2GP-PLYP-D3(BJ)": 0.85, "note": "This is a mixture of spins (⟨S²⟩ is 2.16 in ωB97M-V), so the pure triplet's gap may differ much."}}, "starts_relaxed": {"by the learned potential": 36, "by DFT": 15}, "in_ωB97X-D3(BJ)": {"parts": [{"part": "Fe", "count": 1, "Hirshfeld_charge_e": -0.03, "Hirshfeld_spin": -1.95}, {"part": "CO", "count": 2, "distances_Å": {"Fe–C": 1.801}, "Hirshfeld_charge_e": -0.28, "Hirshfeld_spin": 0.3}, {"part": "NO", "count": 1, "distances_Å": {"Fe–N": 1.755}, "Hirshfeld_charge_e": -0.41, "Hirshfeld_spin": 1.35}], "angles_degrees": {"C–Fe–C": [96], "C–Fe–N": [132]}, "zero_point_energy_eV": 0.6, "harmonic_wavenumbers_cm⁻¹": "59 61 72 262 328 329 381 436 495 526 546 574 1709 1903 1998", "atoms_Å": "Fe 0.000 0.000 0.000; C -0.821 1.360 -0.850; O -1.302 2.251 -1.426; C 1.619 0.237 -0.753; O 2.644 0.435 -1.272; N -0.590 -1.166 1.172; O -0.999 -1.965 1.976"}}], "notes_on_the_results": {"doubts": ["ωB97M-V is 0.57 eV from CCSD(T) for e⁻ + Fe(CO)2(NO) → Fe(CO)2⁺ + NO⁻ + e⁻ (and over 0.35 eV for 2 more thresholds), so the main value is unsure.", "CCSD(T) is unsure, since its triples move it by 0.78 eV for e⁻ + Fe(CO)2(NO) → Fe(CO)2⁺ + NO + 2 e⁻ (and over 0.6 eV for 2 more thresholds).", "The double hybrid lies 0.92 eV outside the other functionals' range for e⁻ + Fe(CO)2(NO) → Fe(CO)2 + NO⁺ + 2 e⁻ (and over 0.6 eV for 2 more thresholds). Either side may be wrong, as where one determinant describes a species badly.", "In ωB97M-V, Fe(CO)2(NO) is a mixture of spins (⟨S²⟩ is 1.94, against 0.75 for a pure doublet), and no energy is corrected for that.", "In ωB97M-V, Fe(CO)2(NO)⁺ is a mixture of spins (⟨S²⟩ is 2.94, against 2.00 for a pure triplet), and no energy is corrected for that.", "The methods disagree on the spin of Fe(CO)2(NO)⁻: the triplet is lower in r²SCAN-D4, by up to 0.06 eV. The relaxed Fe(CO)2(NO)⁻ is taken as the singlet in every method.", "In ωB97M-V, Fe(CO)2(NO)⁻ is a mixture of spins (⟨S²⟩ is 1.87, against 0.00 for a pure singlet), and no energy is corrected for that.", "In ωB97M-V, Fe(CO)(NO) is a mixture of spins (⟨S²⟩ is 2.26, against 0.75 for a pure doublet), and no energy is corrected for that.", "The methods disagree on the spin of Fe(CO)(NO)⁺: the quintet is lower in B2GP-PLYP-D3(BJ), by up to 0.29 eV. The relaxed Fe(CO)(NO)⁺ is taken as the triplet in every method.", "In ωB97M-V, Fe(CO)(NO)⁺ is a mixture of spins (⟨S²⟩ is 2.93, against 2.00 for a pure triplet), and no energy is corrected for that.", "In ωB97M-V, Fe(CO)(NO)⁻ is a mixture of spins (⟨S²⟩ is 2.52, against 0.00 for a pure singlet), and no energy is corrected for that.", "In the reference determinant of CCSD(T), Fe(CO)2 is a mixture of spins (⟨S²⟩ is 2.26, against 2.00 for a pure triplet), which makes CCSD(T) and B2GP-PLYP-D3(BJ) less sure.", "The methods disagree on the spin of Fe(CO)2⁻: the quartet is lower in r²SCAN-D4, by up to 0.31 eV. The relaxed Fe(CO)2⁻ is taken as the doublet in every method.", "In ωB97M-V, Fe(CO)2⁻ is a mixture of spins (⟨S²⟩ is 2.08, against 0.75 for a pure doublet), and no energy is corrected for that.", "In ωB97M-V, Fe(CO)2(NO)⁺ at the neutral's structure is a mixture of spins (⟨S²⟩ is 2.86, against 2.00 for a pure triplet), and no energy is corrected for that.", "In ωB97M-V, Fe(CO)2(NO)⁻ at the neutral's structure is a mixture of spins (⟨S²⟩ is 1.94, against 0.00 for a pure singlet), and no energy is corrected for that.", "In ωB97M-V, Fe(CO)2(NO) at the anion's structure is a mixture of spins (⟨S²⟩ is 1.93, against 0.75 for a pure doublet), and no energy is corrected for that."]}, "run_times": ["search over shapes, conformers and spins, with the learned potential OrbMol-v2, 2 runs (5 to 7 atoms): 19 to 24 s each on 4 vCPUs (AMD EPYC).", "ωB97X-D3(BJ) relaxations of a neutral species, with its vibrations, and its single points in four functionals and with spin–orbit coupling, and its ions at that structure, its Hartree–Fock orbitals and its dipole in small fields, in PySCF (7 atoms): 2,497 s on 8 vCPUs (AMD EPYC).", "CCSD(T) in a quadruple-zeta basis, in PySCF, 6 runs (7 atoms): 2,245 to 8,170 s each on 32 vCPUs (AMD EPYC, Intel Xeon).", "search over the ions' shapes, conformers and spins, with the learned potential OrbMol-v2, 3 runs (5 to 7 atoms): 21 to 46 s each on 4 vCPUs (AMD EPYC).", "ωB97X-D3(BJ) relaxations of a cation, with its vibrations, and its single points in four functionals and with spin–orbit coupling, in PySCF (7 atoms): 1,284 s on 8 vCPUs (AMD EPYC).", "ωB97X-D3(BJ) relaxations of an anion, with its vibrations, and its single points in four functionals and with spin–orbit coupling, in PySCF (7 atoms): 2,362 s on 8 vCPUs (AMD EPYC).", "ωB97X-D3(BJ) relaxations of a neutral species, with its vibrations, and its single points in four functionals and with spin–orbit coupling, and its ions at that structure, its Hartree–Fock orbitals and its dipole in small fields, in PySCF, 4 runs (2 to 5 atoms): 21 to 1,225 s each on 4 vCPUs (AMD EPYC).", "CCSD(T) in a quadruple-zeta basis, in PySCF, 12 runs (5 atoms): 392 to 1,021 s each on 16 vCPUs (AMD EPYC, Intel Xeon).", "ωB97X-D3(BJ) relaxations of a cation, with its vibrations, and its single points in four functionals and with spin–orbit coupling, in PySCF, 4 runs (2 to 5 atoms): 20 to 1,175 s each on 4 vCPUs (AMD EPYC).", "ωB97X-D3(BJ) relaxations of an anion, with its vibrations, and its single points in four functionals and with spin–orbit coupling, in PySCF, 3 runs (2 to 5 atoms): 55 to 1,328 s each on 4 vCPUs (AMD EPYC).", "CCSD(T) in a quadruple-zeta basis, in PySCF, 5 runs (2 atoms): 7 to 22 s each on 4 vCPUs (AMD EPYC).", "ωB97X-D3(BJ) relaxations of an anion, in PySCF (2 atoms): 14 s on 4 vCPUs (AMD EPYC).", "a repeat of two charges' ωB97M-V single points, for the orbital between them, in PySCF, 2 runs (7 atoms): 207 to 340 s each on 8 vCPUs (AMD EPYC)."]}